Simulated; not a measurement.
{"step": "CH3CH* → CH3* + CH*", "face": "CoSi₂(110)", "about": "Part of a network of reactions for the thermal atomic layer deposition of CoSi2 on itself. The slab was cut from the crystal at rev-vdW-DF2's lattice (a = 5.349 Å), and is 7.6 Å thick, with its lowest 60% of atoms held and Co and Si outermost. In rev-vdW-DF2 its surface energy is 16% above that of the lowest face that was tried, (111), at chemical potentials midway between those of the film's equilibria with its two neighbouring solids. In rev-vdW-DF2's tests of this slab with Cl, CO and an adatom, a finer k-mesh than the energies' moved an energy of adsorption by up to 0.03 eV (1.8%), a wider cell (where the site was the same) by 0.02 eV (1.3%), and more held layers by 0.03 eV (1.8%), where the percentages are of those energies' mean size.", "method": "Plane-wave PAW DFT in our DFT code. rev-vdW-DF2 made the structures and vibrations, from starts that learned potentials proposed, and r²SCAN+rVV10, optB88-vdW and RPBE are single points on those structures. optB88-vdW is close kin to rev-vdW-DF2, so their agreement shows little, and RPBE has no dispersion, so it binds large fragments too weakly. A star marks what is adsorbed. Each fragment is alone in its cell on a clean face, where a film that grows is crowded and rough. Energies are electronic, with no zero-point energy unless they say so. The slab is Co30Si60, with its lowest 54 atoms held, in a cell of 1.21 nm² by 25 Å, with a dipole correction. Its k-mesh is 2×2 shifted for structures and 3×3 shifted for energies, which are extrapolated from a Gaussian smearing of 0.2 eV. Each energy had a search for lower electronic states. rev-vdW-DF2's also tested for a magnet, and the other methods have spin only where it found one. Wavenumbers are with the slab held still, so by the reduced mass the stretch of a bond to one of its atoms is too low, by up to about half where that atom is much the lighter. Reactants and products are each at their lowest found, and apart, from runs that aren't among those timed here. Atoms count as bonded within 1.22 times the sum of their covalent radii plus 0.1 Å, and hollows of different stacking aren't told apart.", "search": "The learned potential PET-MAD began 18 scans and 40 guesses with the bonds half made, and refined the lowest, which it also tried at 24 other places. Another learned potential climbed from 32 copies of the lowest tops. DFT tried 3 of the lowest paths, and a lower one may exist. Moves between sites and conformers are taken to be faster than the step. One calculator jumped between all these structures, which is the likely cause of any warning on its trajectory's energy.", "known_errors": ["Against 15 barriers of small molecules on Ru, Rh, Ir and NiAl, derived from measurements (three are those of functionals that match molecular beams, one of them RPBE), the mean absolute error was 0.41 eV (46% of the mean size) in rev-vdW-DF2, 0.50 (55%) in r²SCAN+rVV10, 0.35 (39%) in optB88-vdW and 0.16 (18%) in RPBE. On average rev-vdW-DF2 put the 7 from the gas 0.56 eV (77%) too low, the 5 splittings on the surface 0.29 eV (31%) too low and the 3 recombinations 0.28 eV (22%) too high. In rev-vdW-DF2, 29 differences between them of over 0.2 eV (0.87 on average) were 58% off, and 86% had the right sign. So rev-vdW-DF2 missed our pass mark (0.2 eV and 25%, with differences under 50% off and 85% right in sign). RPBE met it. Trends between faces are barely tested. No measured case had a halogen, a precursor or a large ligand, or was on Mo or a silicide.", "A random 162 steps were searched again on PET-MAD alone, about three times as hard and from another seed. In rev-vdW-DF2 its top was over 0.1 eV lower (about 14% of a typical barrier) in 24, and that much higher in 11. Only 10 of the lower ones were converged saddles that lead to the products, and those were at most 0.5 eV lower.", "As a test of the program alone, VASP made r²SCAN+rVV10 single points on the same structures for 1099 steps of smaller fragments without spin. Its barriers differed from our DFT code's by a mean 0.004 eV (0.6% of their mean size), and by at most 0.03."], "outcome": "The top is a saddle that was converged on DFT's forces, with a negative curvature along its mode. DFT relaxations from its two sides gave the structures before and after it. Those could stop at 0.05 eV/Å, so either may be a shelf and no true minimum.", "top_above_the_reactants_eV": {"rev-vdW-DF2": 2.03, "r²SCAN+rVV10": 2.18, "optB88-vdW": 1.98, "RPBE": 1.99, "range": "0.20 eV, 10% of their mean size (0.20 eV without RPBE)"}, "reaction_energy_eV": {"rev-vdW-DF2": 0.26, "r²SCAN+rVV10": 0.06, "optB88-vdW": 0.27, "RPBE": 0.26, "range": "0.21 eV, 99% of their mean size (0.21 eV without RPBE)", "signs": "agree"}, "rates": {"about": "By transition-state theory, at kT/h over the highest in free energy of the top and the two sides, with no tunnelling, diffusion or count of equivalent paths. Where two fragments meet, a constant is per site, and is to be multiplied by both coverages. The adsorbate's atoms vibrate harmonically on a rigid slab, with imaginary modes and those under 50 cm⁻¹ raised to that, which understates the entropy of what is loosely bound.", "°C": [200, 300, 400], "forward": {"rev-vdW-DF2_zero_point_change_to_the_top_eV": -0.08, "rev-vdW-DF2_prefactor_over_the_top_at_300_°C_per_s": "6.7e+12", "log10_rate_constant_per_s": {"rev-vdW-DF2": [-8.0, -4.3, -1.7], "r²SCAN+rVV10": [-9.7, -5.7, -2.9], "optB88-vdW": [-7.6, -3.9, -1.4], "RPBE": [-7.6, -4.0, -1.4], "range": [2.1, 1.8, 1.5], "range_without_RPBE": [2.1, 1.8, 1.5]}}, "backward": {"rev-vdW-DF2_zero_point_change_to_the_top_eV": 0.0, "rev-vdW-DF2_prefactor_over_the_top_at_300_°C_per_s": "6.2e+12", "log10_rate_constant_per_s": {"rev-vdW-DF2": [-6.1, -2.7, -0.4], "r²SCAN+rVV10": [-9.8, -5.8, -3.0], "optB88-vdW": [-5.5, -2.2, 0.0], "RPBE": [-5.6, -2.4, -0.1], "range": [4.3, 3.6, 3.0], "range_without_RPBE": [4.3, 3.6, 3.0]}}}, "in_rev-vdW-DF2": {"apart": {"CH3CH*": "C to 2 Si", "CH3*": "C to 1 Si", "CH*": "C to 2 Co and 2 Si"}, "along_the_path": {"before": {"eV_against_the_top_on_the_structures_mesh": -1.54, "parting_C1–C3_Å": 1.51, "bonded": "C to 1 Co and 1 Si"}, "top": {"eV_against_the_top_on_the_structures_mesh": 0.0, "parting_C1–C3_Å": 1.97, "bonded": "C to 1 Co and 2 Si; C to 1 Co"}, "after": {"eV_against_the_top_on_the_structures_mesh": -0.94, "parting_C1–C3_Å": 2.81, "bonded": "C to 2 Co and 2 Si; C to 1 Co"}}, "at_the_top": {"bonds_to_the_slab_Å": {"C1–Co(s)": [1.89], "C1–Si(s)": [1.98, 1.98], "C3–Co(s)": [2.2]}, "own_bonds_Å": {"C1–H2": 1.09, "C3–H4": 1.09, "C3–H5": 1.1, "C3–H6": 1.09}, "bader_charge_e": -1.25, "bader_charges_e": {"C1": -1.27, "H2": 0.09, "C3": -0.15, "H4": 0.03, "H5": 0.03, "H6": 0.03}, "work_function_eV": {"clean": 5.09, "with_it": 4.71}, "d_band_centre_of_the_bonded_atoms_when_clean_eV": -1.17, "largest_move_of_a_slab_atom_Å": 0.41, "wavenumbers_cm-1": "436i 98 225 268 341 408 543 762 811 834 1091 1184 1399 1406 2957 3029 3054 3071", "structure_Å": "C1 0.00 0.00 1.19; H2 -0.18 0.53 2.13; C3 0.53 -1.53 2.31; H4 -0.43 -1.56 2.85; H5 0.89 -2.56 2.20; H6 1.29 -0.96 2.86; Co(s) 0.52 -1.47 0.12; Si(s) 1.11 1.25 0.12; Si(s) -1.64 0.28 0.12"}}, "run_times": ["a search for a fragment's poses with the learned potential PET-MAD (96 atoms): 244 s on 16 vCPUs (AMD EPYC).", "a search for a step's saddles with the learned potential PET-MAD (96 atoms): 1,719 s on 16 vCPUs (Intel Xeon).", "rev-vdW-DF2 search for a saddle and its ends in our DFT code, with the learned potential PET-MAD choosing the steps, 2 runs (96 atoms): 1,343 to 3,166 s each on 16 vCPUs (AMD EPYC, Intel Xeon).", "rev-vdW-DF2 relaxation of a slab in our DFT code (90 atoms): 25 s on 16 vCPUs (AMD EPYC).", "rev-vdW-DF2 single point on a slab in our DFT code, with a search for lower electronic states, 3 runs (90 to 96 atoms): 59 to 470 s each on 16 vCPUs (AMD EPYC, Intel Xeon).", "r²SCAN+rVV10 single point on a slab in our DFT code, with a search for lower electronic states, 2 runs (90 to 96 atoms): 123 to 132 s each on 16 vCPUs (AMD EPYC).", "optB88-vdW single point on a slab in our DFT code, with a search for lower electronic states, 2 runs (90 to 96 atoms): 154 to 173 s each on 16 vCPUs (Intel Xeon).", "RPBE single point on a slab in our DFT code, with a search for lower electronic states, 2 runs (90 to 96 atoms): 38 to 74 s each on 16 vCPUs (AMD EPYC, Intel Xeon).", "searches for saddles and their ends with a learned potential, and not DFT (96 atoms): 23 s on one shared H100.", "rev-vdW-DF2 force constants of an adsorbate by finite differences in our DFT code (96 atoms): 1,064 s on 16 vCPUs (Intel Xeon)."]}